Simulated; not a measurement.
{"formula": "MgZn7Se8", "space_group": "F-43m", "property": "point defect", "of": {"defect": "Cr on Mg's site"}, "method": {"name": "r²SCAN supercell at one k-point, searched from several starting structures in PBEsol, corrected for its size, and set against HSE06's band edges, with the energies of the states that are stable or nearly so from a larger supercell of 128 atoms", "program": "VASP 6.6.1, with our DFT code for the band edges and the permittivity, and pydefect 0.10.1 for the correction", "known_error": "Twenty-nine levels of Ti to Cu, nearly all in tetrahedral semiconductors, were 0.2 eV from measured ones on average, but both in gaps of over 3.5 eV were 0.8 too high; formation energies were 0.5 eV off for Schottky and Frenkel pairs, nearly all in halides, and a like calculation of neutral oxygen vacancies was 0.8 eV off; those tests had no larger supercell. This method failed a later check on 3d metals on a host atom's site, though it would have passed without the cases in Ge. It missed 8 of 35 measured levels, and we allowed at most a fifth. With each missed one put at a band edge, it was off by 19% of the gap on average, and a guess of mid-gap by 23%. That leaves out 10 more, which it hadn't been run for. Of the 19 in hosts other than Ge it missed 1, and was off by 10%, against that guess's 24%."}, "notes": ["The remaining notes are on the crystal's structure and ground state.", "The gap in r²SCAN is typically 20 to 30% too narrow, by our tests."], "caution": "Some of these results are doubtful; see the notes after them.", "structure": {"cell": {"a": 11.402}, "sites": [["Mg", "4a", 0, 0, 0], ["Zn", "4b", 0.5, 0.5, 0.5], ["Zn", "24g", 0, 0.25, 0.25], ["Se", "16e", 0.128, 0.128, 0.128], ["Se", "16e", 0.6251, 0.6251, 0.6251]], "relaxed_in": "r²SCAN", "starting_structure": "an ordered model of a disordered alloy, made by putting other elements into a structure from the Materials Project or the Crystallography Open Database and relaxing it with the learned potential PET-OMat"}, "values": {"host_band_gap_eV": 2.49, "stable_charges": [2, 1, 0, -1], "transition_levels": [{"charges": "+2/+1", "above_valence_band_eV": 0.17, "below_conduction_band_eV": 2.32}, {"charges": "+1/0", "above_valence_band_eV": 0.94, "below_conduction_band_eV": 1.55}, {"charges": "0/-1", "above_valence_band_eV": 2.18, "below_conduction_band_eV": 0.31}], "formation_energy_with_fermi_level_at_valence_band_top_eV": {"+2": -0.35, "+1": -0.17, "0": 0.77, "-1": 2.95}, "formation_energy_with_fermi_level_in_mid_gap_eV": 0.77, "growth_for_these_energies": {"favours_the_defect": "most", "chemical_potentials_from_elements_at_0_K_eV": {"Cr": 0.0, "Mg": -1.49}, "in_equilibrium_with": ["the phases into which the crystal would decompose, in its place", "elemental Cr", "solid MgSe from the Materials Project", "solid ZnSe from the Materials Project", "solid ZnCr₂Se₄ from the Materials Project"]}, "unpaired_electrons": {"+2": 2, "+1": 3, "0": 4, "-1": 5}, "capture_of_a_carrier": {"charge_before": 1, "captures": "electron", "zero_phonon_line_eV": 1.55, "relaxation_energy_eV": 0.27, "mean_phonon_energy_meV": 24, "huang_rhys_factor": 11.5, "classical_barrier_to_nonradiative_capture_eV": 1.51, "emission_peak_if_radiative_eV": 1.28, "emission_width_at_300_K_eV": 0.29}}, "ground_state": {"method": "r²SCAN", "program": "our DFT code", "energy_above_hull_meV_per_atom": 9, "magnetic_order": "none"}, "notes_on_the_results": {"notes": ["Charges from +4 to −2 were calculated, in a supercell of 64 atoms whose images lie 11.4 Å apart. There, at one mean-value k-point, away from Γ, VASP relaxed 36 defect structures with PBEsol, and then, with r²SCAN, the best at each charge that the defect held. A relaxation stops, often at its first step in the second functional, once it is predicted to gain under 4 meV more in the first or 8 meV in the second, and that gain is counted. One that runs out of steps may have up to 50 meV left. The size correction (after Kumagai and Oba) uses a static permittivity of 9.1.", "Aligned by the mean electrostatic potential, HSE06's valence-band top lies 0.33 eV below r²SCAN's, and its conduction-band bottom 0.20 eV above r²SCAN's, whose gap is 1.95 eV with the supercell's settings. Unless it is said below, a deep level stays put while those edges move, so its depth changes by that edge's shift.", "With r²SCAN, VASP also relaxed the states that are stable or nearly so in a larger supercell, of 128 atoms whose images lie 16.1 Å apart, and corrected them likewise. That changed their energies by +0.12 eV at +2, +0.09 eV at +1, +0.01 eV at 0 and +0.02 eV at −1. The results include those changes, while the structures, the relaxation that follows a capture and any other state's energy are the first cell's. Counting from the valence-band top, the first cell alone gave (+2/+1) at 0.21 eV; (+1/0) at 1.01 eV; (0/−1) at 2.17 eV.", "At a charge of +2, with two unpaired electrons and 80% of the atoms' spin on one Cr, it has 4 Se at 2.39 Å, where Mg had 4 Se at 2.53 Å. At a charge of +1, with three unpaired electrons and 89% of the atoms' spin on one Cr, it has 4 Se at 2.46 Å, where Mg had 4 Se at 2.53 Å. At a charge of 0, with four unpaired electrons and 94% of the atoms' spin on one Cr, it has 4 Se at 2.49 to 2.54 Å, where Mg had 4 Se at 2.53 Å. At a charge of −1, with five unpaired electrons and 94% of the atoms' spin on one Cr, it has 4 Se at 2.54 Å, where Mg had 4 Se at 2.53 Å.", "These energies put the crystal 9 meV per atom above its competing phases of other formulas, which is within the functional's error, so it is taken as level with them, which narrows the chemical potentials' range or fixes them.", "At a charge of +1 the defect can capture an electron from the conduction-band bottom, which frees 1.55 eV. The atoms then move, by 3.0 amu^½ Å in mass-weighted distance, and give 0.27 eV to phonons, so the emission peaks at 1.28 eV. Of that relaxation, 0.08 eV is the correction for the cell's size, mostly for the ions' polarisation beyond it. The motion and its forces are only those within the cell. By the forces that set off that motion, the phonons' mean energy is 24 meV, and so the Huang–Rhys factor is 11. That makes the band 0.19 eV wide at half its height in the cold, and 0.29 eV at 300 K. The two states' parabolas cross 1.5 eV up, which is the classical barrier to capture without light. Any error in HSE06's gap passes into these energies. Stiff modes rule the phonons' mean energy, so the Huang–Rhys factor is a lower bound. This isn't the light of a transition within Cr's own d or f shells, which wasn't calculated. In our tests in GaN, this method's emission peaks were 0.15 to 0.9 eV too low.", "Where Cr has a partly filled d or f shell, its levels are less sure, since r²SCAN misplaces such a shell. That near the valence-band top, and at so high a charge, (+2/+1) may not lie in the gap at all, given the error of the correction for the cell's size.", "With the Fermi level at the valence-band top, the formation energy is 1.59 eV at a charge of +4 and 9.46 eV at −2. By these runs those charges are never stable, and in a larger cell the defect may not keep them.", "With the Fermi level less than 0.17 eV above the valence-band top its energy is below zero, so it would form until it had pushed the Fermi level back.", "The level (+2/+1) lies inside r²SCAN's own valence band, and would leave the gap if it moved with that edge to HSE06's. Only the nearest neighbours are listed, so longer bonds may be left out. HSE06 often makes so wide a gap too narrow, by a few tenths of an eV or, in the widest, by over 2 eV, so levels may lie further from one edge or both than is given, and one just inside the true gap may be missed. The edges' error also passes into the formation energies of charged states, and of those with a shallow or localised carrier.", "The functionals r²SCAN and HSE06 agree that this defect can turn positive (a donor level) or negative (an acceptor level), but not on its charges: in r²SCAN it is stable at a charge of +2, +1, 0 and −1; in HSE06 at +1, 0 and −1. A level counts here however deep it is, and needn't dope the crystal. The defect has no settled list of charges in DD-RSH-CAM. Of the levels that can be compared, (+1/0) differs most: r²SCAN and HSE06 put it 38% and 23% of the way up their gaps, and differ by 15% of the gap. Levels that aren't settled in DD-RSH-CAM are left out of this comparison, and the functionals may differ more on those. These results aren't independent: each hybrid starts from r²SCAN's structures and spins and tries no other charge, and r²SCAN takes HSE06's band edges.", "Across a series of dopants on Mg's site in this crystal, r²SCAN and HSE06 agree on the trend of the levels that both give as values. Among 6 dopants, 12 pairs of those levels have the same charges and lie at least 5% of the gap apart in some functional, and both put 12 of these pairs in the same order. That leaves out any level that one of them doesn't settle, on which they may agree less. On whether a dopant can turn positive, negative, both or neither anywhere in the gap, they agree for 6 of the 6 whose stable charges both give. DD-RSH-CAM has too few of those levels to be compared."]}, "run_times": {"this_property": ["Our DFT code, r²SCAN single point (16 atoms, 3×3×3 k-mesh): 11 s on 4 vCPUs (AMD EPYC).", "Our DFT code, HSE06 single point with band energies (16 atoms, 3×3×3 k-mesh, bands at 1 k-point): 47 s on 16 vCPUs (AMD EPYC).", "Our DFT code, r²SCAN single point with band energies (16 atoms, 4×4×4 k-mesh, bands at 4 k-points): 15 s on 4 vCPUs (AMD EPYC).", "Our DFT code, r²SCAN DFPT Γ-point phonons, permittivity and Born charges with their ground state (16 atoms, 4×4×4 k-mesh, further k-points of its own for the field's response): 81 s on 16 vCPUs (AMD EPYC).", "pydefect, finite-size charge corrections, 41 runs: 1 to 3 s each on 4 vCPUs, summing to 1.7 min.", "Its runs, timed or not, include those on the perfect crystal, and any on an element, but not those behind its hull of competing phases."]}}